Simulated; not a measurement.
{"formula": "MnW(PO4)2", "space_group": "P2_1/m", "property": "relaxed structure and formation energy", "method": {"name": "r²SCAN+U (U = 1.7 eV on Mn and 3 eV on W)", "program": "dft", "known_error": "On oxides and halides with a U in our tests, it missed measured formation enthalpies by 0.03 eV per atom and volumes by 1% on average. Its competing phases and elements may have used any of our builds. Put on one zero, their energies agreed within 0.13 meV per atom in nine of ten, but about one magnetic run in fifty ended in another state."}, "notes": ["A learned potential took the relaxation's first steps, and DFT finished it. No distortion of lower symmetry was looked for, except any that an order of spins or orbitals brings, so the crystal may be unstable against one.", "The values with spin–orbit coupling rest on a further run, with no atom moved and the spins started along c. All the others leave it out.", "The hull is built from a list of measured and predicted phases of these elements, in the same method. Most of those were relaxed by a learned potential and then loosely by DFT, which in a few left the potential's cell as it was.", "The energies of the metals with a U, and of O₂, F₂ and Cl₂, each have a shift that is fitted to measured formation enthalpies.", "A label such as P1 counts that element's sites, in the structure's order.", "The formation energy is relative to Mn's fitted energy, W's fitted energy, black P (measured enthalpies usually start from red P or else from white P, which lies higher) and O₂'s fitted energy.", "The formation energy isn't corrected for spin–orbit coupling.", "The gap in r²SCAN+U may be too narrow, but a U on Mo or W can also open a gap in a crystal that is really a metal.", "The magnetic orders were compared without spin–orbit coupling, which is strong on W, and can change which is lowest.", "r²SCAN+U can choose the wrong magnetic order, or give one to a crystal that really has none."], "caution": "Some of these results are doubtful; see the notes after them.", "values": {"formation_energy_eV_per_atom": -2.301, "energy_above_hull_meV_per_atom": 56, "band_gap_eV": 2.0, "gap_is_direct": false, "least_direct_gap_eV": 2.07, "density_g_per_cm3": 4.85, "volume_Å3_per_atom": 12.23, "magnetic_order": "antiferromagnetic", "kind_of_order_is_decided_in_this_method": true, "net_moment_μB_per_formula_unit": 0.0, "band_gap_with_spin_orbit_eV": 1.98, "dimensions_of_bonding": 3, "is_polar": false, "nearest_neighbours_Å": {"P–O": 1.49, "W–O": 2.01, "Mn–O": 2.03}, "neighbours": {"Mn": "6 O at 2.03 to 2.40 Å [MnO₆ octahedron, uneven bonds, angles 61 to 110°]", "W": "6 O at 2.01 to 2.10 Å [WO₆ octahedron, angles 68 to 121°]", "P1 and P2": "4 O at 1.49 to 1.58 Å", "O1 and O3": "1 P at 1.52 Å and 1 W at 2.05 to 2.09 Å (P–O–W 123 to 146°)", "O2 and O4": "1 P at 1.49 to 1.50 Å and 1 Mn at 2.03 to 2.05 Å (P–O–Mn 129 to 140°)", "O5 and O6": "1 P at 1.58 Å, 1 W at 2.01 to 2.10 Å and 1 Mn at 2.19 to 2.40 Å"}, "shortest_distances_of_other_pairs_Å": {"Mn–W": 3.89}, "lowest_mixture_of_other_formulas": [{"formula": "Mn2P2O7", "space_group": "C2/m", "share_of_atoms": 0.458, "formation_energy_eV_per_atom": -2.459}, {"formula": "WO(PO4)", "space_group": "P2_12_12_1", "share_of_atoms": 0.389, "formation_energy_eV_per_atom": -2.329, "structure_is_from": "the Materials Project"}, {"formula": "WP2O7", "space_group": "P2_1", "share_of_atoms": 0.139, "formation_energy_eV_per_atom": -2.334, "structure_is_from": "the Materials Project"}, {"formula": "W", "share_of_atoms": 0.014}], "energy_above_that_mixture_meV_per_atom": 56}, "structure": {"cell": {"a": 4.919, "b": 5.934, "c": 10.066, "beta": 92.6}, "sites": [["Mn", "2e", 0.0707, 0.25, 0.2234], ["W", "2e", 0.4265, 0.25, 0.7168], ["P", "2e", 0.6079, 0.25, 0.4169], ["P", "2e", 0.8658, 0.25, 0.9046], ["O", "2e", 0.1616, 0.25, 0.8685], ["O", "2e", 0.3043, 0.25, 0.3978], ["O", "2e", 0.6996, 0.25, 0.5631], ["O", "2e", 0.8369, 0.25, 0.0514], ["O", "4f", 0.2953, 0.5531, 0.1695], ["O", "4f", 0.2607, 0.5449, 0.6578]], "relaxed_in": "r²SCAN+U (U = 1.7 eV on Mn and 3 eV on W)", "before_relaxation": {"source": "a calculated one from the Materials Project", "space_group": "P2_1/m", "cell": {"a": 5.036, "b": 6.053, "c": 10.299, "beta": 92.77}, "sites": [["Mn", "2e", 0.0531, 0.25, 0.2243], ["W", "2e", 0.4451, 0.25, 0.7171], ["P", "2e", 0.5938, 0.25, 0.4128], ["P", "2e", 0.8887, 0.25, 0.9006], ["O", "2e", 0.1813, 0.25, 0.8672], ["O", "2e", 0.2946, 0.25, 0.3949], ["O", "2e", 0.6915, 0.25, 0.556], ["O", "2e", 0.8536, 0.25, 0.0445], ["O", "4f", 0.2691, 0.5549, 0.1738], ["O", "4f", 0.2767, 0.5473, 0.6613]]}}, "notes_on_the_results": {"notes": ["Through its 6 O, Mn shares an edge with 1 P, and corners with 4 W and 4 P. Through its 6 O, W shares an edge with 1 P, and corners with 4 Mn and 4 P. Through its 4 O, P1 shares an edge with 1 Mn, and corners with 1 Mn and 3 W. Through its 4 O, P2 shares an edge with 1 W, and corners with 3 Mn and 1 W.", "No other structure of this formula was found to lie lower.", "The lowest calculated mixture of competing phases rests on the fitted energy of W, with which that metal's compounds are usually off by 0.1 eV for each of its atoms, and seldom by over 0.3. Alloys and other metal-rich compounds of W are left out in r²SCAN+U, and one of them might lower the mixture.", "Occupations of the d shells' natural orbitals, out of 1 for each spin, with U = 1.7 eV on Mn and 3 eV on W: Mn, majority 1.00 × 3, 0.99, 0.98 and minority 0.10, 0.06, 0.03 × 2, 0.02; W, majority 0.98 × 2, 0.31, 0.29, 0.22 and minority 0.28 × 2, 0.19, 0.14, 0.12.", "The electrons with a U may settle in several states, and this is the lowest that a search found in this cell.", "The band gap is indirect, from Γ to the zone-boundary point k = (0.5, 0, 0). The least direct gap lies at Γ. Here k is in the reciprocal axes of the conventional cell."]}, "run_times": {"relaxation_and_ground_state": ["The learned potential PET-OMat, first guess at the structure, which DFT may not use (24 atoms): 11 s on 4 vCPUs (AMD EPYC).", "r²SCAN+U single point, 22 runs (spin-polarised): from 9 s (24 atoms, 24 k-points, light settings) to 2.5 min (24 atoms, 140 k-points) on 4 vCPUs, summing to 15 min.", "r²SCAN+U single point, 3 runs (spin-polarised): from 15 s (48 atoms, 12 k-points, light settings) to 20 s (24 atoms, 140 k-points) on 16 vCPUs, summing to 54 s.", "r²SCAN+U search for the lowest filling of the orbitals, 2 runs (24 atoms, spin-polarised, light settings): 40 s (12 k-points) and 3.3 min (8 k-points) on 4 vCPUs (Intel Xeon 6975P-C).", "r²SCAN+U relaxation (24 atoms, 36 k-points, spin-polarised, 8 steps): 23 s on 16 vCPUs (AMD EPYC).", "r²SCAN+U relaxation (24 atoms, 36 k-points, spin-polarised, 7 steps): 1.8 min on 4 vCPUs (Intel Xeon Platinum 8488C).", "r²SCAN+U single point with band energies, 3 runs (24 atoms, spin-polarised): from 24 s (24 k-points, bands at 14 k-points) to 2.6 min (140 k-points, bands at 93 k-points) on 4 vCPUs, summing to 5.2 min.", "r²SCAN+U+SOC single point with band energies (24 atoms, 24 k-points, bands at 14 k-points): 96 s on 16 vCPUs (AMD EPYC).", "Together these used 2.5 vCPU-hours."]}}